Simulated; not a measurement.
{"formula": "Nb4ZnC2", "space_group": "Cmcm", "property": "relaxed structure and formation energy", "method": {"name": "r²SCAN", "program": "dft", "known_error": "On alloys and other crystals with few anions or none in our tests, it missed measured formation enthalpies by 0.05 eV per atom and volumes by 1.5% on average. Its competing phases and elements may have used any of our builds. Put on one zero, their energies agreed within 0.13 meV per atom in nine of ten, but about one magnetic run in fifty ended in another state."}, "notes": ["A learned potential took the relaxation's first steps, and DFT finished it. No distortion of lower symmetry was looked for, except any that an order of spins or orbitals brings, so the crystal may be unstable against one.", "The hull is built from a list of measured and predicted phases of these elements, in the same method. Most of those were relaxed by a learned potential and then loosely by DFT, which in a few left the potential's cell as it was.", "In our tests the cohesive energies of 22 transition metals missed by 0.4 eV per atom on average, and a compound carries its elements' errors in proportion.", "The states at the Fermi level are averaged over about 0.1 eV.", "A label such as Nb1 counts that element's sites, in the structure's order.", "The formation energy is relative to bcc Nb, hcp Zn and graphite.", "Our list of phases has no other structure of this formula, so none was compared."], "values": {"formation_energy_eV_per_atom": -0.507, "energy_above_hull_meV_per_atom": 39, "cohesive_energy_eV_per_atom": 6.57, "band_gap_eV": 0.0, "states_at_fermi_level_per_eV_per_atom": 0.41, "unenhanced_sommerfeld_coefficient_mJ_per_K2_per_mol_of_atoms": 0.96, "density_g_per_cm3": 7.88, "volume_Å3_per_atom": 13.89, "magnetic_order": "none", "dimensions_of_bonding": 3, "is_polar": false, "nearest_neighbours_Å": {"Nb–C": 2.17, "Nb–Zn": 2.59}, "neighbours": {"Nb1": "4 C at 2.28 Å, 12 Nb at 3.01 to 3.35 Å and 2 Zn at 3.02 Å", "Nb2": "2 C at 2.18 Å (149° apart), 2 Zn at 2.59 Å and 10 Nb (4 at 2.98, 2 at 3.28 and 4 at 3.35 Å) [1 more Zn at 3.29 Å]", "Nb3": "3 C (2 at 2.17 and 1 at 2.19 Å), 2 Zn at 2.67 Å and 10 Nb at 2.92 to 3.28 Å", "Zn": "8 Nb (2 at 2.59, 4 at 2.67 and 2 at 3.02 Å)", "C": "6 Nb at 2.17 to 2.28 Å [CNb₆ octahedron, angles 84 to 98°]"}, "shortest_distances_of_other_pairs_Å": {"Zn–Zn": 3.28}, "lowest_mixture_of_other_formulas": [{"formula": "Nb2C", "space_group": "Pnma", "share_of_atoms": 0.536, "formation_energy_eV_per_atom": -0.591, "structure_is_from": "the Materials Project"}, {"formula": "Nb3Zn3C", "space_group": "Fd-3m", "share_of_atoms": 0.333, "formation_energy_eV_per_atom": -0.413, "structure_is_from": "Alexandria"}, {"formula": "Nb6C5", "space_group": "C2/m", "share_of_atoms": 0.131, "formation_energy_eV_per_atom": -0.699, "structure_is_from": "the Materials Project"}], "energy_above_that_mixture_meV_per_atom": 39}, "structure": {"cell": {"a": 3.281, "b": 10.6, "c": 11.179}, "sites": [["Nb", "4a", 0, 0, 0], ["Nb", "4c", 0, 0.4197, 0.25], ["Nb", "8f", 0, 0.2603, 0.6074], ["Zn", "4c", 0, 0.1091, 0.25], ["C", "8f", 0, 0.365, 0.0615]], "relaxed_in": "r²SCAN", "before_relaxation": {"source": "a calculated one from the Alexandria database", "space_group": "Cmcm", "cell": {"a": 3.292, "b": 10.709, "c": 11.233}, "sites": [["Nb", "4a", 0, 0, 0], ["Nb", "4c", 0, 0.4198, 0.25], ["Nb", "8f", 0, 0.2602, 0.607], ["Zn", "4c", 0, 0.1093, 0.25], ["C", "8f", 0, 0.3653, 0.0615]]}}, "notes_on_the_results": {"notes": ["Through its 4 C, Nb1 shares edges with 4 Nb, and corners with 12 Nb (Nb–C–Nb 93 to 176°). Through its 2 C, Nb2 shares corners with 10 Nb (Nb–C–Nb 86 to 165°). Through its 3 C, Nb3 shares edges with 3 Nb, and corners with 9 Nb (Nb–C–Nb 86 to 176°). That count leaves out Zn.", "No lower state came from starting with parallel spins."]}, "run_times": {"relaxation_and_ground_state": ["The learned potential PET-MAD, first guess at the structure, which DFT may not use (14 atoms): 12 s on 4 vCPUs (AMD EPYC).", "r²SCAN single point, 2 runs (14 atoms): 15 s (192 k-points, light settings) and 18 s (48 k-points, spin-polarised) on 4 vCPUs (AMD EPYC).", "r²SCAN single point, 3 runs (14 atoms): from 9 s to 12 s (both of those: 192 k-points, spin-polarised, light settings) on 16 vCPUs (AMD EPYC), summing to 33 s.", "r²SCAN relaxation (14 atoms, 192 k-points, 6 steps): 12 s on 16 vCPUs (AMD EPYC).", "r²SCAN single point with band energies (14 atoms, 240 k-points, bands at 223 k-points): 15 s on 16 vCPUs (AMD EPYC).", "Together these used 19 vCPU-minutes."]}}